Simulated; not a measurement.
{"formula": "Cs2HgWCl6", "space_group": "R-3m", "property": "refractive index and optical absorption", "method": {"name": "r²SCAN+U+rVV10 by independent particles, moved to HSE06's gap, without excitons, local fields, phonons or spin–orbit coupling", "program": "dft", "known_error": "We have no test on magnets, and in our tests on 54 other crystals with direct gaps over 1.2 eV, it missed the refractive index measured below the gap by 3% on average."}, "notes": ["In a magnet one shift for all transitions is crude, and those within an ion's own shell, which colour many such crystals, are missing. If p, d or f levels of Hg and W form a band edge, spin–orbit coupling mixes them, which can brighten a weak or forbidden transition, though not one that parity forbids, and can shrink the spread between polarisations.", "Spin–orbit coupling, which is left out, may change the gap and this spectrum.", "The onsets share the error of HSE06's gap. In our one test on a magnet of a 4d or 5d metal HSE06's gap was about 2 eV wider than the measured one, and in 44 magnetic insulators of 3d metals it missed by 0.7 eV on average.", "The remaining notes are on the crystal's structure and ground state.", "The magnetic orders were compared without spin–orbit coupling, which is strong on W, and can change which is lowest.", "r²SCAN+U+rVV10 can choose the wrong magnetic order, or give one to a crystal that really has none.", "With a U, an order of the d orbitals can distort a crystal far more than it really does."], "caution": "Some of these results are doubtful; see the notes after them.", "values": {"refractive_index_at_long_wavelengths": 1.85, "electronic_permittivity": 3.41, "refractive_index_at_589_nm": 1.83, "refractive_index_at_589_nm_by_polarisation": {"across c": 1.84, "along c": 1.81}, "birefringence_at_long_wavelengths": 0.015, "birefringence_at_589_nm": 0.039, "abbe_number": null, "onset_of_direct_absorption_at_1_per_μm_eV": 1.74, "onset_above_band_gap_eV": 0.22, "onset_of_direct_absorption_at_10_per_μm_eV": 3.65, "direct_absorption_at_589_nm_per_μm": 0.25, "efficiency_of_an_ideal_solar_cell_0.5_μm_thick_by_direct_absorption_percent": 14.6}, "structure": {"cell": {"a": 7.181, "c": 24.201}, "sites": [["Cs", "6c", 0, 0, 0.2292], ["Hg", "3a", 0, 0, 0], ["W", "3b", 0, 0, 0.5], ["Cl", "18h", 0.1577, 0.8423, 0.5572]], "relaxed_in": "r²SCAN+U+rVV10 (U = 3 eV on W)", "starting_structure": "a calculated one from the Alexandria database"}, "ground_state": {"method": "r²SCAN+U+rVV10", "program": "dft", "energy_above_hull_meV_per_atom": 110, "magnetic_order": "antiferromagnetic"}, "notes_on_the_results": {"notes": ["Every transition is moved down by 0.03 eV, which makes the least direct gap 1.56 eV, as in HSE06. The band gap in HSE06 is 1.52 eV, and without phonons nothing is absorbed between the two.", "The transition across r²SCAN+U+rVV10's least direct gap is weak: its Kane energy 2|p|²/m is 0.12 eV, as a mean over polarisations (0.00 across c and 0.35 along c). The first transition at that point whose mean Kane energy is 1 eV or more lies 2.71 eV higher.", "Some polarisation reaches 1 per μm at 1.60 eV, and at 1.79 eV all of them do, a spread of 0.19 eV. By axis, it is first reached at 1.78 eV across c and 1.60 eV along c.", "Up to 9 eV, the mean ε₂, smoothed by 0.1 eV, has 6 peaks, of which the lowest in energy and the most prominent are 0.44 at 1.9 eV, 3.2 at 4.4 eV, 2.3 at 5.6 eV and 2.7 at 7.4 eV.", "Light of 589 nm lies above the direct gap, so the index there is the real part of a complex one, which we haven't tested and which can change fast with the wavelength. The mean index rises by 0.0734 from 656 to 486 nm, for an Abbe number of 11.3, which doesn't count, since the crystal absorbs at or near those wavelengths.", "Sunlight (AM1.5G) offers 28.2 mA/cm² above the band gap of 1.52 eV, of which a film 500 nm thick on a mirror, with no reflection at its front, absorbs 13.2. With only the radiative loss of a perfect absorber with that gap, a film's efficiency would be 14.6%.", "The order of its spins splits polarisations that the given structure makes alike, so the spread of the onsets is unsure, and the birefringence may owe something to that order.", "The remaining notes are on the crystal's structure and ground state.", "The crystal's relaxation began in space group Fm-3m with 10 atoms in the primitive cell, and didn't keep that symmetry.", "The spins lie 7.2 Å or more apart and hardly couple, so they would be paramagnetic at all but the lowest temperatures.", "The gap in r²SCAN+U+rVV10 may be too narrow, but a U on Mo or W can also open a gap in a crystal that is really a metal."]}, "run_times": {"this_property": ["HSE06 single point with band energies, 2 runs (20 atoms, 15 k-points, bands at 5 k-points, spin-polarised): 56 s to 7.6 min each on 32 vCPUs (Intel Xeon).", "PBEsol+U single point, 2 runs (20 atoms, 4 k-points, spin-polarised): 9 to 13 s each on 4 vCPUs (Intel Xeon).", "PBEsol+U search for the lowest filling of the orbitals (20 atoms, 4 k-points, spin-polarised, light settings): 99 s on 4 vCPUs (Intel Xeon).", "r²SCAN+U+rVV10 single point with independent-particle optics (20 atoms, 64 k-points, 226 bands, k·p interpolation between the k-points, spin-polarised): 2.5 min on 16 vCPUs (Intel Xeon).", "r²SCAN+U+rVV10 single point with independent-particle optics (20 atoms, 64 k-points, 1 k-point for the optics, 51 empty bands, spin-polarised): 83 s on 16 vCPUs (Intel Xeon).", "Together these used 5.7 vCPU-hours."]}}